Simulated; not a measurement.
{"material": "amorphous SiO₂/largely crystalline HfO₂ with an oxide layer of 75% Mo and 25% In", "family": "dipole layers between amorphous silica and largely crystalline hafnia", "design": {"dopant": "Mo", "codopant": "In", "share": 25}, "added_cations_1e14_per_cm2": {"In": 1.81, "Mo": 5.44}, "method": "Learned potentials made this structure. NEP89 quenched the two films, and PET-MAD relaxed them, and then, with every mass set to 25 u, melted the middle of the stack at 5000 K, held it at 3200 K for 4.5 ps, cooled it to 1400 K in 9 ps and then to 100 K, and relaxed it. r²SCAN at 500 eV (PAW, Γ point, dipole correction) then relaxed it for up to 12 steps, towards 0.12 eV/Å. Atoms tagged 0 stayed where the potentials put them, and those tagged 2 moved as one body. The undoped stacks' and crystalline oxides' values were calculated beforehand in the DFT code, with the same PAW files. A threshold shift is the vacuum step of a blank, which is the same stack with a layer of HfO₂, less this stack's.", "check_against_measurements": "This method missed its check: for six elements, differences between mean shifts were 0.32 V off, where 0.25 was allowed and predicting no change gives 0.44. That supports a large change's direction, and not its size. The other quantities are unchecked. No measured shift was compared for In. No measured shift was compared for Mo.", "limits": "There is no silicon channel, gate metal or fixed charge, and the layer was put at the interface by hand. The potentials have no explicit long-range electrostatics. PET-MAD's energies favour large dipoles more than r²SCAN's do, so it probably exaggerates differences between layers. The slab's free faces can set its gap. The melt's height is fixed by an assumed volume for each oxide, which the added thickness mostly repeats.", "note": "This is one small glass. Its step scatters from glass to glass by 0.6 to 1.2 V, depending on the layer, so only the mean of many is a prediction. A state's shares are as the DFT code divides it among the atoms, and another division would give other shares.", "zero_of_the_shifts": "The blank only adds HfO₂ to HfO₂, which should shift nothing, yet its vacuum step lies 0.26 ± 0.05 V from that of the stack with no layer, for an unknown cause. So the zero of these shifts is unsure by about that much, and those from the blank were mostly more negative than the measured ones.", "threshold_shift_of_all_cells_V": {"mean": -0.289, "standard_error": 0.073, "cells": 125, "mean_from_the_stack_with_no_layer": -0.028}, "r2SCAN": {"vacuum_step_hafnia_less_silica_eV": -0.16, "slab_gap_eV": 2.193, "highest_filled_state_shares": {"O": 0.93, "Si": 0.0, "Hf": 0.05, "Mo": 0.01, "In": 0.0}, "lowest_empty_state_shares": {"O": 0.39, "Si": 0.0, "Hf": 0.06, "Mo": 0.55, "In": 0.0}, "threshold_shift_V": -0.294, "largest_force_left_eV_per_angstrom": 0.098, "dopants": {"In": {"effective_coordination_number": 4.96, "oxygen_bond_angstrom": 2.128, "share_of_its_oxygens_on_Si": 0.3, "share_of_its_oxygens_on_Hf": 0.4}, "Mo": {"effective_coordination_number": 4.26, "oxygen_bond_angstrom": 1.822, "share_of_its_oxygens_on_Si": 0.07, "share_of_its_oxygens_on_Hf": 0.73}}, "Si_O_Si_bridges": 46, "oxygens_on_one_Si": 4, "O_O_bonds": 0}, "structure_from_the_learned_potentials": {"cell_angstrom": [10.5, 10.5, 31.0], "elements": "O O Si Si Si O O O Si O O Si O O Si O Si O Si Si O O O O O Si O Si O O O O Si O Si Si O O Si O O O O Si O O O O O O Si O O Si O O O O O O Si O Si O Si Si O O O Si Si O O O O O O O Hf O O Hf O Hf O Hf Hf O Hf O Hf Hf O O Hf O O O Hf O O O O O O Hf O O Hf O O Hf O O Hf O Hf O Hf O Hf Hf Hf O Hf O Hf O O O Hf O O O O O O O O O Hf O O Hf O O Mo O O O O O Mo In Mo O O O O Mo Mo O O O O In Mo O O O O O O", "tags": "11100011100110011011101000011110000000100010011110101111001111101011100022111121112122111221121122212221122111211111211112212211121212112211111211111111111111111111111111111", "positions_angstrom": [[4.706, 7.187, 12.723], [9.44, 0.498, 11.034], [0.611, 6.065, 11.273], [5.177, 0.056, 7.11], [10.236, 8.836, 7.496], [8.065, 0.122, 8.809], [2.9, 3.49, 12.825], [1.414, 0.058, 10.674], [5.887, 0.715, 12.6], [1.141, 4.42, 7.889], [4.697, 5.555, 5.929], [1.593, 3.127, 11.909], [6.815, 0.45, 13.905], [2.021, 5.082, 5.524], [1.091, 3.98, 6.323], [1.448, 7.163, 12.093], [4.441, 8.731, 13.214], [6.965, 6.523, 7.072], [8.968, 9.888, 9.945], [4.757, 4.242, 9.59], [1.11, 6.236, 9.733], [5.476, 10.496, 8.673], [7.915, 6.687, 9.446], [4.266, 1.364, 6.711], [8.49, 2.088, 7.08], [3.159, 6.142, 6.055], [2.283, 10.496, 5.739], [5.267, 1.076, 9.893], [0.797, 4.526, 11.757], [1.998, 2.58, 10.431], [5.253, 5.083, 10.881], [9.384, 10.019, 6.7], [2.674, 8.983, 6.253], [4.204, 9.258, 6.83], [2.622, 1.268, 6.723], [8.585, 3.684, 6.736], [8.774, 4.814, 7.917], [2.877, 6.382, 7.642], [2.353, 1.09, 9.894], [6.706, 0.15, 6.503], [2.934, 7.616, 5.371], [1.292, 8.655, 7.084], [0.361, 9.639, 12.82], [8.154, 0.487, 7.231], [1.854, 2.555, 6.144], [8.23, 8.753, 10.862], [3.205, 4.641, 9.503], [5.201, 9.783, 12.275], [5.083, 2.66, 9.588], [9.471, 7.399, 7.303], [4.299, 3.384, 13.619], [7.084, 4.106, 6.145], [7.076, 6.54, 11.987], [0.348, 0.429, 11.834], [6.388, 1.062, 11.087], [4.897, 9.167, 14.713], [10.009, 3.853, 5.89], [5.543, 4.683, 8.293], [2.879, 9.065, 13.074], [9.573, 6.48, 11.445], [8.192, 7.13, 10.961], [5.312, 4.75, 13.376], [1.414, 8.425, 13.089], [2.164, 1.002, 8.283], [5.594, 5.932, 12.2], [2.068, 5.464, 8.705], [0.724, 1.87, 12.516], [3.806, 0.664, 10.428], [4.989, 2.009, 13.119], [8.352, 6.4, 7.935], [6.032, 5.204, 6.819], [10.206, 9.215, 9.076], [9.419, 3.272, 23.984], [1.913, 10.132, 23.366], [8.48, 9.954, 19.378], [6.35, 9.7, 16.776], [4.386, 1.084, 16.137], [10.396, 6.254, 19.684], [3.356, 8.532, 23.814], [3.612, 6.6, 15.782], [7.675, 4.507, 21.942], [5.105, 1.915, 19.873], [9.998, 8.616, 25.629], [5.927, 3.715, 22.751], [1.944, 1.537, 25.29], [3.125, 1.496, 23.628], [1.841, 10.483, 18.372], [9.997, 1.694, 21.879], [3.391, 2.797, 17.147], [4.173, 3.314, 23.78], [8.731, 1.353, 23.78], [0.773, 10.471, 21.641], [0.087, 8.524, 21.09], [6.855, 4.688, 24.525], [6.068, 10.362, 22.698], [4.133, 3.571, 15.238], [9.81, 6.966, 23.743], [7.257, 7.679, 25.556], [5.981, 6.552, 24.604], [0.408, 8.994, 18.235], [9.924, 10.107, 23.489], [1.549, 3.488, 23.491], [2.025, 8.584, 25.444], [6.852, 2.079, 23.474], [3.473, 4.609, 18.531], [0.67, 6.858, 25.204], [1.767, 6.748, 23.506], [0.161, 0.726, 19.743], [6.435, 7.471, 21.612], [2.347, 4.984, 21.726], [1.936, 4.963, 25.514], [3.672, 8.435, 20.086], [1.537, 1.627, 17.134], [5.033, 6.552, 20.189], [8.773, 4.998, 20.344], [10.268, 2.765, 15.123], [8.764, 5.176, 23.745], [6.928, 6.866, 15.321], [1.028, 3.361, 21.495], [1.671, 4.033, 16.897], [9.398, 8.14, 19.379], [3.068, 5.108, 23.805], [0.556, 3.32, 25.185], [7.105, 4.495, 16.256], [8.426, 8.475, 24.15], [9.94, 1.355, 25.472], [1.484, 5.421, 18.48], [8.599, 7.09, 17.701], [2.314, 9.94, 20.299], [7.424, 10.269, 24.148], [1.233, 6.714, 21.455], [9.96, 5.146, 25.525], [3.623, 9.255, 18.244], [5.441, 8.324, 23.367], [7.495, 6.77, 23.2], [0.946, 3.83, 19.575], [3.986, 6.699, 24.866], [4.352, 10.456, 24.052], [5.464, 6.172, 17.671], [7.617, 8.97, 22.116], [7.582, 3.084, 17.778], [2.126, 1.655, 21.824], [5.223, 3.74, 20.661], [0.732, 10.205, 25.078], [8.84, 3.009, 19.729], [7.973, 6.915, 20.366], [8.758, 1.134, 20.061], [4.913, 1.329, 21.757], [1.972, 9.551, 16.358], [6.999, 1.798, 16.234], [3.438, 1.554, 18.804], [6.953, 1.542, 19.117], [8.233, 6.074, 16.232], [3.941, 8.469, 16.396], [6.013, 0.455, 15.673], [7.748, 0.876, 21.481], [5.062, 5.627, 22.83], [5.351, 3.228, 17.974], [2.341, 6.878, 19.668], [0.05, 2.879, 16.765], [0.58, 8.318, 16.253], [2.915, 8.012, 21.918], [5.35, 9.156, 20.911], [7.076, 4.708, 19.061], [0.817, 6.712, 17.043], [5.261, 5.48, 15.552], [5.206, 5.137, 19.048], [9.493, 6.028, 15.114], [1.12, 7.821, 14.552], [9.322, 1.779, 17.55], [10.178, 5.018, 21.926], [9.544, 8.932, 15.917], [9.415, 4.329, 17.349]]}, "structure_after_r2SCAN": {"cell_angstrom": [10.5, 10.5, 31.0], "elements": "O O Si Si Si O O O Si O O Si O O Si O Si O Si Si O O O O O Si O Si O O O O Si O Si Si O O Si O O O O Si O O O O O O Si O O Si O O O O O O Si O Si O Si Si O O O Si Si O O O O O O O Hf O O Hf O Hf O Hf Hf O Hf O Hf Hf O O Hf O O O Hf O O O O O O Hf O O Hf O O Hf O O Hf O Hf O Hf O Hf Hf Hf O Hf O Hf O O O Hf O O O O O O O O O Hf O O Hf O O Mo O O O O O Mo In Mo O O O O Mo Mo O O O O In Mo O O O O O O", "tags": "11100011100110011011101000011110000000100010011110101111001111101011100022111121112122111221121122212221122111211111211112212211121212112211111211111111111111111111111111111", "positions_angstrom": [[4.643, 7.037, 12.65], [9.44, 0.446, 11.063], [0.601, 6.022, 11.279], [5.177, 0.056, 7.11], [10.236, 8.836, 7.496], [8.065, 0.122, 8.809], [2.927, 3.395, 12.918], [1.406, 0.042, 10.674], [5.896, 0.572, 12.564], [1.141, 4.42, 7.889], [4.697, 5.555, 5.929], [1.637, 3.087, 11.954], [6.852, 0.287, 13.849], [2.021, 5.082, 5.524], [1.091, 3.98, 6.323], [1.391, 7.161, 12.076], [4.454, 8.588, 13.144], [6.965, 6.523, 7.072], [8.961, 9.864, 9.95], [4.752, 4.201, 9.574], [1.1, 6.21, 9.739], [5.476, 10.496, 8.673], [7.896, 6.67, 9.44], [4.266, 1.364, 6.711], [8.49, 2.088, 7.08], [3.159, 6.142, 6.055], [2.283, 10.496, 5.739], [5.262, 1.047, 9.9], [0.866, 4.503, 11.788], [2.06, 2.556, 10.473], [5.271, 4.96, 10.895], [9.384, 10.019, 6.7], [2.674, 8.983, 6.253], [4.204, 9.258, 6.83], [2.622, 1.268, 6.723], [8.585, 3.684, 6.736], [8.774, 4.814, 7.917], [2.877, 6.382, 7.642], [2.361, 1.066, 9.903], [6.706, 0.15, 6.503], [2.934, 7.616, 5.371], [1.292, 8.655, 7.084], [0.398, 9.619, 12.871], [8.154, 0.487, 7.231], [1.854, 2.555, 6.144], [8.248, 8.704, 10.864], [3.208, 4.634, 9.49], [5.242, 9.633, 12.208], [5.066, 2.619, 9.56], [9.471, 7.399, 7.303], [4.365, 3.227, 13.645], [7.084, 4.106, 6.145], [7.052, 6.486, 11.981], [0.356, 0.39, 11.855], [6.401, 0.982, 11.068], [4.967, 8.931, 14.633], [10.009, 3.853, 5.89], [5.543, 4.683, 8.293], [2.913, 9.013, 13.012], [9.542, 6.37, 11.429], [8.178, 7.077, 10.963], [5.381, 4.593, 13.378], [1.445, 8.388, 13.106], [2.164, 1.002, 8.283], [5.597, 5.805, 12.213], [2.068, 5.464, 8.705], [0.726, 1.842, 12.515], [3.808, 0.611, 10.43], [4.989, 1.853, 13.064], [8.352, 6.4, 7.935], [6.032, 5.204, 6.819], [10.206, 9.215, 9.076], [9.83, 2.739, 24.062], [2.324, 9.599, 23.443], [8.86, 9.469, 19.465], [6.421, 9.168, 16.671], [4.637, 0.759, 16.135], [10.78, 5.768, 19.758], [3.766, 8.0, 23.892], [4.024, 6.239, 15.813], [8.084, 3.957, 22.003], [5.458, 1.404, 19.937], [10.408, 8.083, 25.706], [6.346, 3.176, 22.839], [2.355, 1.004, 25.368], [3.536, 0.963, 23.705], [2.219, 10.008, 18.467], [10.413, 1.186, 21.948], [3.688, 2.382, 17.237], [4.584, 2.781, 23.858], [9.141, 0.82, 23.857], [1.189, 9.952, 21.729], [0.485, 8.012, 21.184], [7.265, 4.155, 24.602], [6.483, 9.808, 22.772], [4.355, 3.27, 15.282], [10.221, 6.433, 23.821], [7.667, 7.146, 25.633], [6.392, 6.019, 24.681], [0.796, 8.495, 18.372], [10.335, 9.574, 23.566], [1.959, 2.955, 23.568], [2.436, 8.051, 25.522], [7.272, 1.559, 23.568], [3.818, 4.115, 18.589], [1.081, 6.326, 25.282], [2.178, 6.215, 23.583], [0.56, 0.251, 19.825], [6.811, 6.903, 21.7], [2.756, 4.465, 21.805], [2.347, 4.43, 25.591], [4.053, 7.92, 20.164], [1.869, 1.175, 17.21], [5.401, 6.008, 20.278], [9.172, 4.475, 20.412], [10.605, 2.302, 15.195], [9.174, 4.643, 23.823], [7.331, 6.37, 15.427], [1.442, 2.845, 21.57], [1.964, 3.59, 16.969], [9.78, 7.65, 19.511], [3.478, 4.576, 23.882], [0.966, 2.788, 25.262], [7.452, 3.972, 16.315], [8.837, 7.942, 24.228], [10.35, 0.822, 25.55], [1.836, 4.967, 18.549], [8.976, 6.543, 17.819], [2.698, 9.428, 20.383], [7.834, 9.736, 24.226], [1.633, 6.188, 21.548], [10.371, 4.613, 25.603], [4.004, 8.792, 18.345], [5.851, 7.791, 23.444], [7.905, 6.235, 23.281], [1.297, 3.374, 19.663], [4.396, 6.166, 24.943], [4.762, 9.923, 24.13], [5.835, 5.648, 17.762], [8.012, 8.414, 22.189], [7.916, 2.568, 17.85], [2.544, 1.139, 21.896], [5.578, 3.224, 20.73], [1.142, 9.672, 25.156], [9.227, 2.478, 19.792], [8.363, 6.373, 20.455], [9.164, 0.627, 20.17], [5.351, 0.796, 21.812], [2.327, 9.114, 16.489], [7.296, 1.224, 16.349], [3.772, 1.092, 18.861], [7.323, 1.05, 19.24], [8.621, 5.555, 16.347], [4.357, 8.087, 16.45], [6.2, 0.056, 15.652], [8.202, 0.321, 21.612], [5.495, 5.111, 22.892], [5.698, 2.719, 18.055], [2.733, 6.361, 19.753], [0.38, 2.388, 16.839], [0.903, 7.905, 16.362], [3.304, 7.501, 21.995], [5.745, 8.593, 20.992], [7.44, 4.174, 19.143], [1.245, 6.287, 17.085], [5.633, 5.055, 15.651], [5.571, 4.606, 19.137], [9.906, 5.571, 15.255], [1.256, 7.703, 14.551], [9.648, 1.275, 17.57], [10.579, 4.497, 21.998], [9.84, 8.532, 16.211], [9.731, 3.84, 17.437]]}, "run_times": ["melt and quench of 2 cells with the learned potential PET-MAD, 64 runs (173 atoms): 3,303 to 6,552 s each on 4 vCPUs (AMD EPYC).", "r²SCAN relaxation, 128 runs (173 atoms): 122 to 1,024 s each on 16 vCPUs (AMD EPYC, Intel Xeon).", "HSE06 single point, 3 runs (173 atoms): 577 to 1,211 s each on 16 vCPUs (AMD EPYC, Intel Xeon)."]}